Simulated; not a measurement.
{"formula": "In2PoS4", "space_group": "I4/m", "property": "relaxed structure and formation energy", "method": {"name": "r²SCAN+rVV10", "program": "dft", "known_error": "On compounds with a large volume per atom in our tests, it missed measured formation enthalpies by 0.06 eV per atom and volumes by 1.7% on average."}, "notes": ["A learned potential took the relaxation's first steps, and DFT finished it. No distortion of lower symmetry was looked for, except any that an order of spins or orbitals brings, so the crystal may be unstable against one.", "The values with spin–orbit coupling rest on a further run, with no atom moved. All the others leave it out.", "The hull is built from a list of measured and predicted phases of these elements, in the same method. Most of those were relaxed by a learned potential and then loosely by DFT, which in a few left the potential's cell as it was.", "Without spin–orbit coupling, which lowers free atoms of Tl, Pb, Bi and Po, the cohesive energy is too high.", "The density takes Po's mass number as 209.", "Our list of phases has no other structure of this formula, so none was compared.", "Nearly all the compounds of Po from which the hull is built are copies of like elements' compounds, so a missing competing phase is likelier than usual.", "Polonium has no stable isotope, so this crystal is radioactive."], "caution": "Some of these results are doubtful; see the notes after them.", "structure": {"cell": {"a": 7.396, "c": 6.743}, "sites": [["In", "4d", 0, 0.5, 0.25], ["Po", "2a", 0, 0, 0], ["S", "8h", 0.1798, 0.3283, 0]], "relaxed_in": "r²SCAN+rVV10", "before_relaxation": {"source": "a guess, made by putting other elements into another crystal's structure, with its cell estimated from like compounds, by learned potentials and a fit to DFT's volumes", "space_group": "I4/m", "cell": {"a": 7.528, "c": 6.758}, "sites": [["In", "4d", 0, 0.5, 0.25], ["Po", "2a", 0, 0, 0], ["S", "8h", 0.1719, 0.3259, 0]]}}, "values": {"formation_energy_eV_per_atom": -0.542, "energy_above_hull_meV_per_atom": 14, "cohesive_energy_eV_per_atom": 3.41, "band_gap_eV": 1.7, "gap_is_direct": false, "least_direct_gap_eV": 2.05, "density_g_per_cm3": 5.1, "volume_Å3_per_atom": 26.35, "magnetic_order": "none", "formation_energy_with_spin_orbit_eV_per_atom": -0.55, "band_gap_with_spin_orbit_eV": 1.99, "least_direct_gap_with_spin_orbit_eV": 2.32, "dimensions_of_bonding": 3, "is_polar": false, "nearest_neighbours_Å": {"In–S": 2.49, "Po–S": 2.77}, "neighbours": {"In": "4 S at 2.49 Å [InS₄ tetrahedron, angles 95 to 117°]", "Po": "4 S at 2.77 Å [PoS₄ square]", "S": "2 In at 2.49 Å (85° apart) and 1 Po at 2.77 Å"}, "shortest_distances_of_other_pairs_Å": {"In–In": 3.37}, "lowest_mixture_of_other_formulas": [{"formula": "In2S3", "space_group": "I4_1/amd", "share_of_atoms": 0.714, "formation_energy_eV_per_atom": -0.772, "structure_is_from": "the Materials Project"}, {"formula": "Po", "space_group": "P3_221", "share_of_atoms": 0.143, "formation_energy_eV_per_atom": -0.024, "lies_below_the_elements_reference": true, "structure_is_by_analogy": true}, {"formula": "S", "share_of_atoms": 0.143}], "energy_above_that_mixture_meV_per_atom": 14}, "notes_on_the_results": {"notes": ["Through its 4 S, In shares edges with 2 In, and corners with 4 Po. Through its 4 S, Po shares corners with 8 In.", "The formation energy is relative to fcc In, simple cubic Po and orthorhombic S₈.", "The relaxed crystal is itself among the listed phases, one built by analogy with a form of In₂TeS₄.", "No moments survive from a start with parallel spins.", "The band gap is indirect, from the zone-boundary point k = (0.5, 0.5, 0) to a point near k = (0.25, 0.14, 0). The least direct gap lies at a point near k = (0.32, 0.19, 0). Here k is in the reciprocal axes of the conventional cell.", "Spin–orbit coupling narrows the gap in r²SCAN+rVV10 little, if at all. In our tests on such compounds of Pb, Bi or Po, that gap was typically 20 to 30% narrower than HSE06's, which may itself be too wide."]}, "run_times": {"relaxation_and_ground_state": ["The learned potential PET-MAD, first guess at the structure, which DFT may not use (7 atoms): 8 s on 4 vCPUs (AMD EPYC).", "r²SCAN+rVV10 single point, 3 runs (7 atoms): from 15 s (6×6×6 k-mesh) to 29 s (45 k-points, spin-polarised) on 4 vCPUs (Intel Xeon), summing to 59 s.", "r²SCAN+rVV10 relaxation (7 atoms, 45 k-points, 7 steps): 73 s on 4 vCPUs (Intel Xeon).", "r²SCAN+rVV10 single point with band energies, 3 runs (7 atoms, 45 k-points): from 14 s (bands at 43 k-points) to 22 s (bands at 45 k-points) on 4 vCPUs (Intel Xeon), summing to 56 s.", "r²SCAN+rVV10+SOC single point with band energies (7 atoms, 32 k-points, bands at 11 k-points): 91 s on 4 vCPUs (Intel Xeon).", "r²SCAN+rVV10+SOC single point with band energies (7 atoms, 32 k-points, with a search for the band edges over many further k-points): 1.9 min on 16 vCPUs (Intel Xeon).", "Together these used 50 vCPU-minutes."]}}